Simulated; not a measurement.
{"formula": "TiRu7O16", "space_group": "Immm", "property": "Raman spectrum", "method": {"name": "harmonic modes at Γ, from force constants by displacements in r²SCAN", "program": "The DFT code, with our own scripts for the modes and their symmetries", "known_error": "In our tests on 8 metals, half of 23 measured Raman lines were met within 2.1%, but three were 13 to 15% off."}, "notes": ["Only a few kinds of bond are examined in naming a mode's motion, so it may also stretch others.", "The lines' areas aren't calculated.", "Scattering by magnons is left out.", "The k-points can move a metal's low modes far: in our tests a denser mesh raised one by half in one metal, and made a large imaginary one real in another.", "The remaining notes are on the crystal's structure and ground state.", "Without a U, r²SCAN can turn an insulating oxide or halide with moments into a metal.", "r²SCAN can give a metal moments that are too large, or that the real one lacks, and can choose the wrong order."], "caution": "Some of these results are doubtful; see the notes after them.", "values": {"lines_allowed_by_symmetry": 33, "strongest_line_cm-1": null, "strongest_line_percent_of_area": null, "strongest_line_efficiency_1e-9_per_cm_per_sr": null, "total_efficiency_1e-9_per_cm_per_sr": null, "lines": [{"frequency_cm-1": 128, "symmetry": "B3g", "kinetic_energy_and_motion": "Ru 90%"}, {"frequency_cm-1": 136, "symmetry": "B2g", "kinetic_energy_and_motion": "Ru 90%"}, {"frequency_cm-1": 167, "symmetry": "B1g", "kinetic_energy_and_motion": "O 100%"}, {"frequency_cm-1": 217, "symmetry": "B3g", "kinetic_energy_and_motion": "Ru 94%"}, {"frequency_cm-1": 225, "symmetry": "B2g", "kinetic_energy_and_motion": "Ru 94%"}, {"frequency_cm-1": 236, "symmetry": "Ag", "kinetic_energy_and_motion": "Ru 90%"}, {"frequency_cm-1": 243, "symmetry": "B3g", "kinetic_energy_and_motion": "Ru 60%, O 40%"}, {"frequency_cm-1": 243, "symmetry": "B2g", "kinetic_energy_and_motion": "Ru 61%, O 39%"}, {"frequency_cm-1": 253, "symmetry": "Ag", "kinetic_energy_and_motion": "Ru 90%"}, {"frequency_cm-1": 286, "symmetry": "Ag", "kinetic_energy_and_motion": "Ru 88%"}, {"frequency_cm-1": 307, "symmetry": "B1g", "kinetic_energy_and_motion": "O 100%"}, {"frequency_cm-1": 317, "symmetry": "B1g", "kinetic_energy_and_motion": "O 100%"}, {"frequency_cm-1": 317, "symmetry": "B2g", "kinetic_energy_and_motion": "O 97%"}, {"frequency_cm-1": 348, "symmetry": "B1g", "kinetic_energy_and_motion": "O 100%"}, {"frequency_cm-1": 375, "symmetry": "B3g", "kinetic_energy_and_motion": "O 60%, Ru 40%"}, {"frequency_cm-1": 391, "symmetry": "B2g", "kinetic_energy_and_motion": "O 61%, Ru 39%"}, {"frequency_cm-1": 408, "symmetry": "B1g", "kinetic_energy_and_motion": "O 100%"}, {"frequency_cm-1": 464, "symmetry": "B3g", "kinetic_energy_and_motion": "O 97%"}, {"frequency_cm-1": 470, "symmetry": "Ag", "kinetic_energy_and_motion": "O 93%; stretches Ru–O and Ti–O"}, {"frequency_cm-1": 492, "symmetry": "B2g", "kinetic_energy_and_motion": "O 97%; stretches Ru–O"}, {"frequency_cm-1": 492, "symmetry": "Ag", "kinetic_energy_and_motion": "O 92%; stretches Ru–O"}, {"frequency_cm-1": 498, "symmetry": "B2g", "kinetic_energy_and_motion": "O 95%; stretches Ru–O"}, {"frequency_cm-1": 507, "symmetry": "Ag", "kinetic_energy_and_motion": "O 98%; stretches Ru–O"}, {"frequency_cm-1": 508, "symmetry": "B3g", "kinetic_energy_and_motion": "O 98%; stretches Ru–O"}, {"frequency_cm-1": 532, "symmetry": "B2g", "kinetic_energy_and_motion": "O 100%; stretches Ru–O"}, {"frequency_cm-1": 603, "symmetry": "B3g", "kinetic_energy_and_motion": "O 94%; stretches Ru–O"}, {"frequency_cm-1": 618, "symmetry": "Ag", "kinetic_energy_and_motion": "O 93%; stretches Ru–O"}, {"frequency_cm-1": 628, "symmetry": "B3g", "kinetic_energy_and_motion": "O 94%; stretches Ru–O"}, {"frequency_cm-1": 642, "symmetry": "Ag", "kinetic_energy_and_motion": "O 96%; stretches Ru–O"}, {"frequency_cm-1": 652, "symmetry": "B2g", "kinetic_energy_and_motion": "O 95%; stretches Ru–O"}, {"frequency_cm-1": 664, "symmetry": "Ag", "kinetic_energy_and_motion": "O 99%; stretches Ru–O"}, {"frequency_cm-1": 689, "symmetry": "Ag", "kinetic_energy_and_motion": "O 98%; stretches Ru–O"}, {"frequency_cm-1": 730, "symmetry": "Ag", "kinetic_energy_and_motion": "O 100%; stretches Ru–O"}], "optical_modes_by_where_symmetry_allows_them": {"Raman": "11Ag + 5B1g + 9B2g + 8B3g", "infrared": "12B1u + 11B2u + 10B3u", "neither Raman nor infrared": "3Au"}}, "structure": {"cell": {"a": 6.401, "b": 6.406, "c": 12.325}, "sites": [["Ti", "2a", 0, 0, 0], ["Ru", "2c", 0.5, 0.5, 0], ["Ru", "4i", 0, 0, 0.2483], ["Ru", "4j", 0.5, 0, 0.126], ["Ru", "4j", 0.5, 0, 0.3744], ["O", "4e", 0.3061, 0, 0], ["O", "4f", 0.1958, 0.5, 0], ["O", "8l", 0, 0.1962, 0.374], ["O", "8l", 0, 0.1973, 0.1222], ["O", "8m", 0.3018, 0, 0.2499]], "relaxed_in": "r²SCAN", "starting_structure": "an ordered model of a disordered alloy, made by putting other elements into a structure from the Materials Project or the Crystallography Open Database and relaxing it with the learned potential PET-OMat"}, "ground_state": {"method": "r²SCAN", "program": "dft", "energy_above_hull_meV_per_atom": 22, "magnetic_order": "ferrimagnetic"}, "notes_on_the_results": {"notes": ["In r²SCAN the crystal has no gap, so any laser would be in resonance.", "In its harmonic spectrum, by frozen waves, a mode at Γ or on the zone's boundary is too soft, beside the calculation's noise, to be sure of its frequency or that it's real.", "The remaining notes are on the crystal's structure and ground state.", "The ground state leaves out spin–orbit coupling, which is strong on Ru, and can change or remove the moments, and with them the order and any gap."]}, "run_times": {"this_property": ["r²SCAN finite-difference Γ-point phonons with their ground state (24 atoms, 360 k-points, spin-polarised): 53 min on 16 vCPUs (AMD EPYC)."]}}